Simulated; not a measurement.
{"formula": "SrNbO3", "space_group": "Pm-3m", "property": "shifts of the vibrations at Γ with pressure", "method": {"name": "harmonic modes at Γ, from force constants by perturbation theory in r²SCAN, in cells with 2% less and more volume, with the shape and atoms relaxed", "program": "The DFT code, with our own scripts for the modes and their slopes", "known_error": "In our only test on a metal, Sb, the slope was nearly twice the measured one, while in 14 insulators without moments, half of 62 measured slopes, all under 10 cm⁻¹ per GPa, were met within 0.4."}, "notes": ["A Grüneisen parameter is −d ln ν/d ln V, and a slope is that times the frequency over the bulk modulus, both at zero pressure and 0 K.", "In our tests, two codes' Grüneisen parameters differed by up to 0.15 for lines above 170 cm⁻¹, and mostly by up to 0.4 for those from 90 to 150, and none under 90 was compared. For a line near 90 cm⁻¹ that pressure softens fast, they were −5.9 and −4.4.", "The k-points can move a metal's low modes far: in our tests a denser mesh raised one by half in one metal, and made a large imaginary one real in another.", "The remaining notes are on the crystal's structure and ground state.", "A measured crystal that otherwise matches it is reported with a distortion to a lower symmetry, which the calculated one lacks."], "caution": "Some of these results are doubtful; see the notes after them.", "structure": {"cell": {"a": 4.038}, "sites": [["Sr", "1a", 0, 0, 0], ["Nb", "1b", 0.5, 0.5, 0.5], ["O", "3c", 0, 0.5, 0.5]], "relaxed_in": "r²SCAN", "starting_structure": "a calculated one from the Materials Project"}, "values": {"highest_mode_slope_cm-1_per_GPa": 8.2, "highest_mode_gruneisen_parameter": 2.55, "least_gruneisen_parameter_of_modes_from_50_cm-1": 0.34, "modes": [{"frequency_cm-1": 99, "symmetry": "T1u", "allowed_in": "infrared", "gruneisen_parameter": 4.5, "slope_cm-1_per_GPa": 2.4, "kinetic_energy_and_motion": "Sr 61%, Nb 21%, O 18%"}, {"frequency_cm-1": 300, "symmetry": "T2u", "allowed_in": "neither Raman nor infrared", "gruneisen_parameter": 0.34, "slope_cm-1_per_GPa": 0.5, "kinetic_energy_and_motion": "O 100%"}, {"frequency_cm-1": 364, "symmetry": "T1u", "allowed_in": "infrared", "gruneisen_parameter": 0.59, "slope_cm-1_per_GPa": 1.1, "kinetic_energy_and_motion": "O 66%, Nb 34%"}, {"frequency_cm-1": 607, "symmetry": "T1u", "allowed_in": "infrared", "gruneisen_parameter": 2.55, "slope_cm-1_per_GPa": 8.2, "kinetic_energy_and_motion": "O 95%; stretches Nb–O"}], "bulk_modulus_GPa": 189}, "ground_state": {"method": "r²SCAN", "program": "dft", "energy_above_hull_meV_per_atom": 4, "magnetic_order": "none"}, "notes_on_the_results": {"notes": ["If it's really a metal, free electrons largely hide the infrared lines.", "Its harmonic spectrum, by frozen waves, has a mode of 91i cm⁻¹ at M, so the crystal may distort at 0 K, and all of this is for the undistorted structure."]}, "run_times": {"this_property": ["r²SCAN relaxation in a fixed cell, 3 runs (5 atoms, 1,372 k-points, 1 step): 4 to 5 s each on 4 vCPUs (AMD EPYC), summing to 13 s.", "r²SCAN DFPT Γ-point phonons with their ground state, 3 runs (5 atoms, 1,372 k-points): 54 to 65 s each on 16 vCPUs (AMD EPYC), summing to 3.0 min.", "Together these used 48 vCPU-minutes."]}}